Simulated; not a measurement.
{"formula": "MgAu8Ge2", "space_group": "C2/m", "property": "electric field gradients and quadrupole couplings", "method": {"name": "r²SCAN", "program": "dft", "known_error": "These runs use's own PAW data, which differ from the ground state's."}, "notes": ["The gradients are for atoms at rest. Vzz is the tensor's principal value of largest size. A coupling is the size of eQVzz/h, for the isotope's tabulated quadrupole moment Q (Stone, IAEA, INDC(NDS)-0833, 2021). A site's number counts its element's sites in the structure's order.", "Spin–orbit coupling is left out, which can move the gradients at and beside Au. In our tests it moved some heavy elements' by next to nothing, and Bi's in Bi₂Se₃ by over half."], "caution": "Some of these results are doubtful; see the notes after them.", "structure": {"cell": {"a": 15.734, "b": 3.72, "c": 7.175, "beta": 106}, "sites": [["Mg", "2a", 0, 0, 0], ["Au", "4i", 0.1245, 0, 0.3918], ["Au", "4i", 0.1568, 0, 0.8241], ["Au", "4i", 0.3582, 0, 0.8994], ["Au", "4i", 0.4868, 0, 0.2925], ["Ge", "4i", 0.2863, 0, 0.3561]], "relaxed_in": "r²SCAN", "starting_structure": "a calculated one from the Alexandria database"}, "values": {"sites": {"Mg": {"Vzz_1e21_V_per_m2": -0.25, "asymmetry": 0.68, "isotope": "25Mg", "quadrupole_coupling_size_MHz": 1.21, "highest_NQR_line_MHz": 0.337}, "Au1": {"Vzz_1e21_V_per_m2": -6.82, "asymmetry": 0.44, "Vzz_axis": "at 30° to its shortest bond (to Ge)", "isotope": "197Au", "quadrupole_coupling_size_MHz": 90.2, "highest_NQR_line_MHz": 46.5}, "Au2": {"Vzz_1e21_V_per_m2": 8.2, "asymmetry": 0.72, "Vzz_axis": "at 89° to its shortest bond (to Ge)", "isotope": "197Au", "quadrupole_coupling_size_MHz": 108, "highest_NQR_line_MHz": 58.7}, "Au3": {"Vzz_1e21_V_per_m2": -11.7, "asymmetry": 0.29, "Vzz_axis": "at 42° to its shortest bond (to Au)", "isotope": "197Au", "quadrupole_coupling_size_MHz": 155, "highest_NQR_line_MHz": 78.7}, "Au4": {"Vzz_1e21_V_per_m2": -12.8, "asymmetry": 0.45, "Vzz_axis": "at 43° to its shortest bond (to Au)", "isotope": "197Au", "quadrupole_coupling_size_MHz": 169, "highest_NQR_line_MHz": 87.2}, "Ge": {"Vzz_1e21_V_per_m2": 5.46, "asymmetry": 0.02, "isotope": "73Ge", "quadrupole_coupling_size_MHz": 25.9, "highest_NQR_line_MHz": 4.31}}}, "ground_state": {"method": "r²SCAN", "program": "dft", "energy_above_hull_meV_per_atom": 93, "magnetic_order": "none"}, "notes_on_the_results": {"notes": ["By Löwdin's projections in the DFT code, Au2's d orbitals hold 9.66 electrons, and dxy + dx²−y² − (dxz + dyz)/2 − dz² is −0.11, with z along the axis of Vzz; Au3's d orbitals hold 9.77 electrons, and dxy + dx²−y² − (dxz + dyz)/2 − dz² is +0.01, with z along the axis of Vzz; Au4's d orbitals hold 9.79 electrons, and dxy + dx²−y² − (dxz + dyz)/2 − dz² is +0.02, with z along the axis of Vzz. These counts move charge from anions to cations, so they compare only between sites with like neighbours, and to about 0.03 electron. A positive imbalance makes Vzz more positive, but uneven p orbitals, which aren't counted, often outweigh it.", "The gradient at Au1, Au2, Au3 and Au4 is less sure than the known error says. Those of linear gold(I) were 11 to 38% too small, and those of square-planar gold(III) up to 1.9 mm/s off, most of all where the measured one is near zero.", "At Mg and Ge, a coarser mesh of k-points may change the gradient by up to a quarter, or by 0.04 × 10²¹ V/m² where it is small.", "The remaining notes are on the crystal's structure and ground state.", "The crystal's relaxation moved far from the starting structure."]}, "run_times": {"this_property": ["r²SCAN single point with electric field gradients (11 atoms, 972 k-points): 88 s on 16 vCPUs (Intel Xeon).", "r²SCAN single point with electric field gradients on a coarser k-mesh as a check (11 atoms, 450 k-points): 76 s on 4 vCPUs (Intel Xeon).", "r²SCAN single point (11 atoms, 450 k-points): 21 s on 16 vCPUs (AMD EPYC).", "Together these used 34 vCPU-minutes."]}}